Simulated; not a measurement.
{"fragment": "NO", "formula": "NO", "covered_by": "O*, 10 in the cell, or 9.7 a nm²", "face": "Ir(111)", "about": "Part of a network of reactions for the thermal atomic layer deposition of Ir on itself. The slab was cut from the crystal at rev-vdW-DF2's lattice (a = 3.859 Å), and is 11.1 Å thick, with its lowest 67% of atoms held. In rev-vdW-DF2's tests of this slab with Cl, CO and an adatom, a finer k-mesh than the energies' moved an energy of adsorption by up to 0.02 eV (1.0%), a wider cell (where the site was the same) by 0.05 eV (2.3%), and more held layers by 0.06 eV (2.9%), where the percentages are of those energies' mean size.", "method": "Plane-wave PAW DFT in our DFT code. rev-vdW-DF2 made the structures and vibrations, from starts that learned potentials proposed, and r²SCAN+rVV10, optB88-vdW and RPBE are single points on those structures. optB88-vdW is close kin to rev-vdW-DF2, so their agreement shows little. RPBE has no dispersion, so it binds large fragments too weakly, to the slab and to each other. A star marks what is adsorbed. Energies are electronic, with no zero-point energy unless they say so. PET-MAD ran with D3 dispersion. The slab is Ir96, with its lowest 64 atoms held, in a cell of 1.03 nm² by 27.5 Å, with a dipole correction. Its k-mesh is 2×2 shifted for structures and 3×3 shifted for energies, which are extrapolated from a Gaussian smearing of 0.2 eV. Each energy had a search for lower electronic states. rev-vdW-DF2's also tested for a magnet, and the other methods have spin only where it found one. In a bond or a structure the slab's atoms are marked (s) and the layer's (l), and z is from the slab's highest atom under the layer alone. Atoms count as bonded within 1.22 times the sum of their covalent radii plus 0.1 Å, and hollows of different stacking aren't told apart. Wavenumbers are with the slab held still, so by the reduced mass the stretch of a bond to one of its atoms is too low, by up to about half where that atom is much the lighter. The layer is held still too, so the stretch of a heavy atom's bond to one of its light atoms can be several times too low. The layer's copies are spectators, and whatever the equation names is added to them. Every structure has that same count, which stay whole on the slab but are arranged anew, and its energy is taken against the layer alone, as its own search arranged it, which needn't be the lowest way. What is added can squeeze the spectators into the rest of a small cell, which can cost more than on a wide face at this coverage. Only a metal atom that is added, bare or in a complex, may bond to spectators, and not if one of its ligands is their like. Any other bond to one counts as another species, and so as another step. Whether such a layer would form, or last at a process's temperature, isn't tested here.", "the_layer_alone_in_rev-vdW-DF2": {"copies_by_their_bonds": {"O to 3 Ir": 10}}, "known_errors": ["Against 9 binding energies of H, O and small molecules on Ru, Rh and Ir, derived from measurements, the mean absolute error was 0.33 eV (29% of the mean size) in rev-vdW-DF2, 0.49 (43%) in r²SCAN+rVV10, 0.33 (29%) in optB88-vdW and 0.29 (25%) in RPBE. In rev-vdW-DF2, all of them were too strong. RPBE's error is mostly that of NH₃ and two alkanes, which it binds too weakly or not at all. In rev-vdW-DF2, 7 differences between them of over 0.2 eV (0.61 on average) were 25% off, and 100% had the right sign. So rev-vdW-DF2 missed our pass mark (0.2 eV and 25%, with differences under 50% off and 85% right in sign). Trends between faces are barely tested. No measured case had a halogen, a precursor or a large ligand, or was on Mo or a compound.", "That check is of clean faces. Among spectators only two values were checked, water's binding among O on Ru and CO's barrier to burning among O on Rh (with 0.44 of a layer, against the measured 0.5), and the mean absolute error was 0.18 eV (20% of the mean size) in rev-vdW-DF2, 0.33 (37%) in r²SCAN+rVV10, 0.18 (21%) in optB88-vdW and 0.27 (30%) in RPBE. These are too few for a pass.", "A lower arrangement may exist. A fragment that is no step's reactant has seldom had such a start.", "Of 161 random states and tops on covered faces, a search twice as long from another seed found one lower by over 0.1 eV for 29 (18%), by 1.12 eV at most, and only a higher one for 25. It found one for 1 of the 2 that had none.", "In 14 random cases with no spin in the narrower cells, VASP's r²SCAN+rVV10 gave the saddles' heights over their two ends within 0.008 eV of this program's on average (1.0% of their mean size), and 0.04 eV at worst."], "search": "The learned potential PET-MAD relaxed 56 starts, and then 32 changes to the lowest. Some were set aside, as it bonded to a spectator (2 starts). Another learned potential relaxed the lowest again. DFT relaxed 5 of the proposed structures.", "reaction": "NO(g) → NO*", "its_energy_eV": {"covered": {"rev-vdW-DF2": -1.47, "r²SCAN+rVV10": -1.5, "optB88-vdW": -1.4, "RPBE": -0.91, "range": "0.59 eV, 45% of their mean size (0.10 eV without RPBE)", "signs": "agree"}, "clean": {"rev-vdW-DF2": -2.24, "r²SCAN+rVV10": -2.26, "optB88-vdW": -2.15, "RPBE": -1.55}}, "rise_from_the_clean_face_eV": {"rev-vdW-DF2": 0.77, "r²SCAN+rVV10": 0.76, "optB88-vdW": 0.75, "RPBE": 0.64, "range": "0.13 eV, 18% of their mean size (0.02 eV without RPBE)", "signs": "agree"}, "in_rev-vdW-DF2": {"bonded": "N to 1 Ir", "bonded_on_the_clean_face": "N to 3 Ir", "bonds_to_the_slab_Å": {"N1–Ir(s)": [1.78]}, "own_bonds_Å": {"N1–O2": 1.15}, "bader_charge_e": -0.11, "bader_charges_e": {"N1": 0.17, "O2": -0.28}, "work_function_eV": {"the_layer_alone": 6.36, "with_it": 6.04}, "wavenumbers_cm-1": "56 57 378 383 511 1857", "to_the_nearest_spectators_Å": ["N1–O(l) 3.13", "N1–O(l) 3.15", "N1–O(l) 3.16"], "structure_Å": "N1 0.00 0.00 1.91; O2 0.01 0.02 3.06; Ir(s) -0.02 -0.02 0.13; O(l) 0.07 -3.06 1.25; O(l) 2.67 1.50 1.19; O(l) -2.66 1.58 1.25"}, "run_times": ["a search for a fragment's layers with the learned potential PET-MAD (114 atoms): 1,346 s on 16 vCPUs (AMD EPYC).", "anneals by molecular dynamics, and relaxations with a learned potential, and not DFT (106 atoms): 139 s on one shared H100.", "relaxations with a learned potential, and not DFT, 2 runs (106 to 108 atoms): 1 to 2 s each on one shared H100.", "rev-vdW-DF2 relaxation of a slab in our DFT code, 10 runs (106 to 108 atoms): 68 to 200 s each on 16 vCPUs (AMD EPYC, Intel Xeon).", "rev-vdW-DF2 single point on a slab in our DFT code, with a search for lower electronic states, 3 runs (106 to 108 atoms): 48 to 1,107 s each on 16 vCPUs (AMD EPYC, Intel Xeon).", "a search for a fragment's poses with the learned potential PET-MAD (98 atoms): 179 s on 16 vCPUs (AMD EPYC).", "a search for a fragment's poses among spectators with the learned potential PET-MAD (108 atoms): 259 s on 16 vCPUs (Intel Xeon).", "r²SCAN+rVV10 single point on a slab in our DFT code, with a search for lower electronic states, 2 runs (106 to 108 atoms): 225 to 858 s each on 16 vCPUs (AMD EPYC, Intel Xeon).", "optB88-vdW single point on a slab in our DFT code, with a search for lower electronic states, 2 runs (106 to 108 atoms): 66 to 71 s each on 16 vCPUs (AMD EPYC).", "RPBE single point on a slab in our DFT code, with a search for lower electronic states, 2 runs (106 to 108 atoms): 48 to 65 s each on 16 vCPUs (AMD EPYC).", "rev-vdW-DF2 force constants of an adsorbate by finite differences in our DFT code (108 atoms): 305 s on 16 vCPUs (AMD EPYC)."]}